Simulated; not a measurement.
{"formula": "Ba5Ta4O15", "space_group": "P-3m1", "property": "point defect", "of": {"defect": "W on Ta's site", "site": ["Ta", "2c", 0, 0, 0.3137]}, "method": {"name": "r²SCAN supercell at one k-point, searched from several starting structures in PBEsol, relaxed in VASP, given its energies by single points in our DFT code, corrected for its size, and set against HSE06's band edges", "program": "VASP 6.6.1 for the supercells' structures, with our DFT code for their energies, our DFT code for the band edges and the permittivity, and pydefect 0.10.1 for the correction", "known_error": "Twenty donors' levels were 0.15 eV from measured ones on average, but the seven deeper than 0.1 eV were 0.4 off and the worst 1.4; formation energies were 0.5 eV off for Schottky and Frenkel pairs, nearly all in halides, and a like calculation of neutral oxygen vacancies was 0.8 eV off. All those tests but the oxygen vacancies' had VASP's energies for the supercells, and not our DFT code's. The cells weren't relaxed again in our DFT code, which would usually change the energies only slightly. A capture's relaxation and emission peak are more sensitive to that."}, "notes": ["Only the nearest neighbours are listed, so longer bonds may be left out. In such a compound of Ta, HSE06's gap may be too wide as well as too narrow, and the levels' depths err with it. The edges' error also passes into the formation energies of charged states, and of those with a shallow or localised carrier.", "The remaining notes are on the crystal's structure and ground state.", "In a wide-gap oxide of Ti, V, Nb, Ta, Mo or W, the gap in r²SCAN is typically 0 to 15% below the measured edge of absorption, by our tests.", "With spin–orbit coupling a gap in r²SCAN is usually too narrow, so it needn't be nearer the real one than the gap without."], "caution": "Some of these results are doubtful; see the notes after them.", "values": {"host_band_gap_eV": 4.53, "stable_charges": [1, 0], "further_charges_may_be_stable": true, "transition_levels": [{"charges": "+1/0", "above_valence_band_eV": 3.74, "below_conduction_band_eV": 0.79, "kind": "electron localised at the defect"}], "formation_energy_with_fermi_level_at_valence_band_top_eV": {"+1": -3.49, "0": 0.25}, "formation_energy_with_fermi_level_in_mid_gap_eV": -1.23, "growth_for_these_energies": {"favours_the_defect": "most", "chemical_potentials_from_elements_at_0_K_eV": {"W": 0.0, "Ta": -2.81}, "in_equilibrium_with": ["elemental W", "solid Ba₄Ta₂WO₁₂ (structure by analogy)"]}, "unpaired_electrons": {"+1": 0, "0": 1}, "capture_of_a_carrier": {"charge_before": 0, "captures": "hole", "zero_phonon_line_eV": 3.74, "relaxation_energy_eV": 0.89, "mean_phonon_energy_meV": 84, "huang_rhys_factor": 10.6, "classical_barrier_to_nonradiative_capture_eV": 2.27, "emission_peak_if_radiative_eV": 2.85, "emission_width_at_300_K_eV": 0.67}}, "structure": {"cell": {"a": 5.8, "c": 11.85}, "sites": [["Ba", "1a", 0, 0, 0], ["Ba", "2d", "1/3", "2/3", 0.2114], ["Ba", "2d", "1/3", "2/3", 0.5681], ["Ta", "2c", 0, 0, 0.3137], ["Ta", "2d", "1/3", "2/3", 0.8962], ["O", "3e", 0.5, 0, 0], ["O", "6i", 0.1633, 0.8367, 0.3859], ["O", "6i", 0.1689, 0.8311, 0.8093]], "relaxed_in": "r²SCAN", "starting_structure": "a measured one from the Crystallography Open Database"}, "ground_state": {"method": "r²SCAN", "program": "our DFT code", "energy_above_hull_meV_per_atom": 0, "magnetic_order": "none"}, "notes_on_the_results": {"notes": ["Charges from +1 to −1 were calculated, in a supercell of 72 atoms whose images lie 10.0 Å apart. There, at one mean-value k-point, away from Γ, VASP relaxed ten defect structures with PBEsol, and then, with r²SCAN, the best at each charge that the defect held. A relaxation stops, often at its first step in the second functional, once it is predicted to gain under 4 meV more in the first or 8 meV in the second, and that gain is counted. One that runs out of steps may have up to 50 meV left. The size correction (after Kumagai and Oba) uses a static permittivity of 19 to 49 by axis. Of two sites it is on the one that is lowest at a charge of +1, by 0.75 eV in PBEsol. Its other charges were started only there, and on another site its levels may differ.", "Aligned by the mean electrostatic potential, HSE06's valence-band top lies 0.70 eV below r²SCAN's, and its conduction-band bottom 0.24 eV above r²SCAN's, whose gap is 3.58 eV with the supercell's settings. These values leave out spin–orbit coupling, which narrows the ground state's gap by 0.11 eV. Unless it is said below, a deep level stays put while those edges move, so its depth changes by that edge's shift.", "The formation energies and levels are from single points in our DFT code with r²SCAN, at the same k-point, on the structures that VASP relaxed: the perfect cell's and the defect's at charges of +1, 0 and −1, and also as the trapped electron distorts it. The elements' energies are our DFT code's too, as the chemical potentials are. The structures, the spins, the orbitals that decide which states count and the relaxation that follows a capture are VASP's. So are r²SCAN's own gap and band edges above, and the energy by which the perfect crystal traps a carrier, which therefore compares only roughly with the energies here.", "At the level (+1/0) the electron is localised on a single W (one with 6 O neighbours). Its energy is taken from the orbital that it fills, in the distorted cell with that orbital empty, since r²SCAN would spread it out, and moves with the conduction-band bottom from r²SCAN to HSE06. It isn't known whether the defect can turn negative, since no starting structure put a second electron into the first one's distortion.", "At a charge of +1, it has 6 O at 1.79 to 2.16 Å, where Ta had 6 O at 1.85 to 2.24 Å. At a charge of 0 the defect has the localised electron. 65% of its orbital is on one W, with 17% in all on two O nearby. The W's 6 bonds to O, of 1.79 to 2.16 Å, lengthen by between 0.01 and 0.08 Å.", "At a charge of 0 the defect can capture a hole from the valence-band top, which frees 3.74 eV. The atoms then move, by 2.0 amu^½ Å in mass-weighted distance, and give 0.89 eV to phonons, so the emission peaks at 2.85 eV. Of that relaxation, 0.37 eV is the correction for the cell's size, mostly for the ions' polarisation beyond it. The motion and its forces are only those within the cell. By the forces that set off that motion, the phonons' mean energy is 84 meV, and so the Huang–Rhys factor is 11. That makes the band 0.65 eV wide at half its height in the cold, and 0.67 eV at 300 K. The two states' parabolas cross 2.3 eV up, which is the classical barrier to capture without light. Any error in HSE06's gap passes into these energies. Stiff modes rule the phonons' mean energy, so the Huang–Rhys factor is a lower bound. The hole is taken from its band's edge, though by this method it first traps itself in this crystal, by 0.68 eV, which would lower the zero-phonon line by as much. In our tests in GaN, this method's emission peaks were 0.15 to 0.9 eV too low.", "Where W has a partly filled d or f shell, its levels are less sure, since r²SCAN misplaces such a shell. At a charge of −1 the extra electrons spread widely from each of the search's usual starting structures that settled in PBEsol, whose conduction band lies too low. So four distorted starting structures were relaxed again at a k-point where that band lies 0.18 eV higher. None gave a settled structure with those electrons localised in the gap. A DX centre isn't ruled out.", "By this method an electron also traps itself in the perfect crystal, by perhaps 0.23 eV, so no more than the rest of its depth binds it to the defect.", "O₂ is taken as no richer than at 1000 K and 1 bar, and all else is at 0 K. With the Fermi level less than 3.49 eV above the valence-band top its energy is below zero, so it would form until it had pushed the Fermi level back."]}, "run_times": {"this_property": ["Our DFT code, HSE06 single point with band energies (24 atoms, 36 k-points, bands at 1 k-point): 71 s on 16 vCPUs (AMD EPYC).", "Our DFT code, r²SCAN single point with band energies, 2 runs (24 atoms, 75 k-points): 15 s (bands at 4 k-points) and 20 s (bands at 13 k-points) on 4 vCPUs.", "Our DFT code, r²SCAN DFPT Γ-point phonons, permittivity and Born charges with their ground state (24 atoms, 36 k-points, further k-points of its own for the field's response): 56 s on 16 vCPUs (AMD EPYC).", "pydefect, finite-size charge corrections, 16 runs: 2 to 4 s each on 4 vCPUs, summing to 41 s.", "Our DFT code, r²SCAN single point, 5 runs (72 atoms, 1 k-point): from 20 s to 40 s (spin-polarised) on 4 vCPUs (Intel Xeon), summing to 2.3 min.", "Its runs, timed or not, include those on the perfect crystal, and any on an element, but not those behind its hull of competing phases."]}}